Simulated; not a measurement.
{"step": "AlBrI3* → AlI3* + Br*", "face": "γ-TiAl(110)", "about": "Part of a network of reactions for the thermal atomic layer deposition of TiAl on itself. The slab was cut from the crystal at rev-vdW-DF2's lattice (a = 2.808, c = 4.064 Å), and is 8.4 Å thick, with its lowest 57% of atoms held and Al outermost. Its indices are those of the usual four-atom cell, whose a is √2 times that one. In rev-vdW-DF2 it had the lowest surface energy, by only 1 to 3%, of 8 endings of 5 low-index faces that aren't polar, each in its smallest cell, at chemical potentials midway between those of the film's equilibria with its two neighbouring solids. In rev-vdW-DF2's tests of this slab with Cl, CO and an adatom, a finer k-mesh than the energies' moved an energy of adsorption by up to 0.02 eV (1.3%), a wider cell (where the site was the same) by 0.02 eV (1.4%), and more held layers by 0.09 eV (6.0%), where the percentages are of those energies' mean size. The film is taken to be this form of the crystal, though it may grow in another, or be amorphous. The clean slab has no moment in rev-vdW-DF2, but r²SCAN+rVV10 has a magnetic state that is 5 meV an atom lower, which isn't used.", "method": "Plane-wave PAW DFT in our DFT code. rev-vdW-DF2 made the structures and vibrations, from starts that learned potentials proposed, and r²SCAN+rVV10, optB88-vdW and RPBE are single points on those structures. optB88-vdW is close kin to rev-vdW-DF2, so their agreement shows little, and RPBE has no dispersion, so it binds large fragments too weakly. A star marks what is adsorbed. Each fragment is alone in its cell on a clean face, where a film that grows is crowded and rough. Energies are electronic, with no zero-point energy unless they say so. The slab is Al48Ti36, with its lowest 48 atoms held, in a cell of 1.37 nm² by 25 Å, with a dipole correction. Its k-mesh is 2×2 shifted for structures and 3×3 for energies, which are extrapolated from a Gaussian smearing of 0.2 eV. Each energy had a search for lower electronic states. rev-vdW-DF2's also tested for a magnet, and the other methods have spin only where it found one. Wavenumbers are with the slab held still, so by the reduced mass the stretch of a bond to one of its atoms is too low, by up to about half where that atom is much the lighter. Reactants and products are each at their lowest found, and apart, from runs that aren't among those timed here. For a metal complex that any cycle doses, a whole silane, H2, O2, O3 and N2O, that is only among the forms in which it lands from the gas. Atoms count as bonded within 1.22 times the sum of their covalent radii plus 0.1 Å, and hollows of different stacking aren't told apart.", "search": "The learned potential PET-MAD began 36 scans and 80 guesses with the bonds half made, and refined the lowest, which it also tried at 24 other places. Another learned potential climbed from 32 copies of the lowest tops. DFT tried 2 of the lowest paths, and a lower one may exist. Moves between sites and conformers are taken to be faster than the step. One calculator jumped between all these structures, which is the likely cause of any warning on its trajectory's energy.", "known_errors": ["Against 15 barriers of small molecules on Ru, Rh, Ir and NiAl, derived from measurements (three are those of functionals that match molecular beams, one of them RPBE), the mean absolute error was 0.41 eV (46% of the mean size) in rev-vdW-DF2, 0.50 (55%) in r²SCAN+rVV10, 0.35 (39%) in optB88-vdW and 0.16 (18%) in RPBE. On average rev-vdW-DF2 put the 7 from the gas 0.56 eV (77%) too low, the 5 splittings on the surface 0.29 eV (31%) too low and the 3 recombinations 0.28 eV (22%) too high. In rev-vdW-DF2, 29 differences between them of over 0.2 eV (0.87 on average) were 58% off, and 86% had the right sign. So rev-vdW-DF2 missed our pass mark (0.2 eV and 25%, with differences under 50% off and 85% right in sign). RPBE met it. Trends between faces are barely tested. No measured case had a halogen, a precursor or a large ligand, or was on Mo or a silicide.", "In all 26 whole reactions that were checked against tabulated enthalpies (of metal halides, carbonyls and RuO₄), all four methods put the way from the gaseous precursor to the film too far uphill, by a mean 1.6 to 1.9 eV a molecule (47% to 57% of the mean size). Their spread doesn't show this error, and how it's shared among the steps is unknown.", "A random 162 steps were searched again on PET-MAD alone, about three times as hard and from another seed. In rev-vdW-DF2 its top was over 0.1 eV lower (about 14% of a typical barrier) in 24, and that much higher in 11. Only 10 of the lower ones were converged saddles that lead to the products, and those were at most 0.5 eV lower.", "As a test of the program alone, VASP made r²SCAN+rVV10 single points on the same structures for 1099 steps of smaller fragments without spin. Its barriers differed from our DFT code's by a mean 0.004 eV (0.6% of their mean size), and by at most 0.03."], "outcome": "The top is a saddle that was converged on DFT's forces, with a negative curvature along its mode. DFT relaxations from its two sides gave the structures before and after it. Those could stop at 0.05 eV/Å, so either may be a shelf and no true minimum.", "top_above_the_reactants_eV": {"rev-vdW-DF2": 0.51, "r²SCAN+rVV10": 0.67, "optB88-vdW": 0.46, "RPBE": 0.42, "range": "0.25 eV, 49% of their mean size (0.21 eV without RPBE)"}, "rates": {"about": "By transition-state theory, at kT/h over the highest in free energy of the top and the two sides, with no tunnelling, diffusion or count of equivalent paths. Where two fragments meet, a constant is per site, and is to be multiplied by both coverages. The adsorbate's atoms vibrate harmonically on a rigid slab, with imaginary modes and those under 50 cm⁻¹ raised to that, which understates the entropy of what is loosely bound.", "°C": [200, 300, 400], "forward": {"rev-vdW-DF2_zero_point_change_to_the_top_eV": 0.0, "rev-vdW-DF2_prefactor_over_the_top_at_300_°C_per_s": "1.3e+12", "log10_rate_constant_per_s": {"rev-vdW-DF2": [6.8, 7.7, 8.4], "r²SCAN+rVV10": [5.0, 6.3, 7.2], "optB88-vdW": [7.2, 8.1, 8.7], "RPBE": [7.7, 8.5, 9.0], "range": [2.7, 2.2, 1.8], "range_without_RPBE": [2.2, 1.8, 1.5]}}}, "in_rev-vdW-DF2": {"apart": {"AlBrI3*": "Al to 2 Al and 2 Ti; Br to 1 Al; I to 2 Al and 2 Ti (×2); I to 1 Al", "Br*": "Br to 2 Al"}, "along_the_path": {"before": {"eV_against_the_top_on_the_structures_mesh": -0.55, "parting_Al1–Br2_Å": 2.49, "bonded": "Al to 2 Al and 2 Ti; Br to 1 Al; I to 2 Al and 2 Ti (×2); I to 1 Al"}, "top": {"eV_against_the_top_on_the_structures_mesh": 0.0, "parting_Al1–Br2_Å": 4.62, "bonded": "Al to 2 Al and 2 Ti; Br to 2 Al; I to 2 Al and 2 Ti (×2)"}, "after": {"eV_against_the_top_on_the_structures_mesh": -0.15, "parting_Al1–Br2_Å": 6.0, "bonded": "Al to 2 Al and 2 Ti; Br to 1 Al; I to 2 Al and 2 Ti (×2)"}}, "at_the_top": {"bonds_to_the_slab_Å": {"Al1–Al(s)": [2.69, 2.82], "Al1–Ti(s)": [2.81, 2.81], "Br2–Al(s)": [2.53, 2.9], "I3–Al(s)": [2.71, 3.07], "I3–Ti(s)": [3.01, 3.14], "I4–Al(s)": [2.7, 3.14], "I4–Ti(s)": [3.03, 3.15]}, "own_bonds_Å": {"Al1–I3": 3.09, "Al1–I4": 3.05, "Al1–I5": 2.54}, "bader_charge_e": -2.48, "bader_charges_e": {"Al1": 0.41, "Br2": -0.79, "I3": -0.71, "I4": -0.71, "I5": -0.68}, "work_function_eV": {"clean": 4.29, "with_it": 4.57}, "d_band_centre_of_the_bonded_atoms_when_clean_eV": 1.13, "largest_move_of_a_slab_atom_Å": 0.67, "wavenumbers_cm-1": "11i 16 37 42 56 59 71 71 84 95 99 132 151 183 362", "structure_Å": "Al1 0.00 0.00 1.38; Br2 4.50 -0.02 2.43; I3 0.24 -3.08 1.57; I4 0.32 3.02 1.59; I5 -0.16 -0.04 3.92; Ti(s) 0.13 -1.37 -1.07; Ti(s) 0.12 1.35 -1.07; Al(s) -2.34 0.04 0.06; Al(s) 2.59 -0.02 0.25; Al(s) 5.76 -0.01 0.23; Ti(s) -0.09 -4.16 -1.22; Al(s) 2.54 -2.89 0.14; Al(s) -2.33 -2.68 -0.06; Ti(s) 0.02 4.10 -1.22; Al(s) -2.34 2.77 -0.06; Al(s) 2.59 2.83 0.15"}}, "notes": ["AlI3* has no energy, as it relaxed to AlI2* + I*."], "run_times": ["a search for a fragment's poses with the learned potential PET-MAD (89 atoms): 714 s on 16 vCPUs (AMD EPYC).", "a search for a step's saddles with the learned potential PET-MAD (89 atoms): 3,376 s on 16 vCPUs (AMD EPYC).", "rev-vdW-DF2 search for a saddle and its ends in our DFT code, with the learned potential PET-MAD choosing the steps, 2 runs (89 atoms): 591 to 1,500 s each on 16 vCPUs (AMD EPYC).", "rev-vdW-DF2 relaxation of a slab in our DFT code (84 atoms): 24 s on 16 vCPUs (AMD EPYC).", "rev-vdW-DF2 single point on a slab in our DFT code, with a search for lower electronic states, 3 runs (84 to 89 atoms): 22 to 695 s each on 16 vCPUs (AMD EPYC, Intel Xeon).", "r²SCAN+rVV10 single point on a slab in our DFT code, with a search for lower electronic states, 2 runs (84 to 89 atoms): 85 to 118 s each on 16 vCPUs (AMD EPYC).", "optB88-vdW single point on a slab in our DFT code, with a search for lower electronic states, 2 runs (84 to 89 atoms): 35 to 44 s each on 16 vCPUs (AMD EPYC).", "RPBE single point on a slab in our DFT code, with a search for lower electronic states, 2 runs (84 to 89 atoms): 26 to 32 s each on 16 vCPUs (AMD EPYC).", "searches for saddles and their ends with a learned potential, and not DFT (89 atoms): 17 s on one shared H100.", "rev-vdW-DF2 force constants of an adsorbate by finite differences in our DFT code (89 atoms): 399 s on 16 vCPUs (AMD EPYC)."]}